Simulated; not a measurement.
{"material": "amorphous SiO₂/largely crystalline HfO₂ with an oxide layer of 50% Hg and 50% Mo", "family": "dipole layers between amorphous silica and largely crystalline hafnia", "design": {"dopant": "Mo", "codopant": "Hg", "share": 50}, "added_cations_1e14_per_cm2": {"Hg": 3.63, "Mo": 3.63}, "method": "Learned potentials made this structure. NEP89 quenched the two films, and PET-MAD relaxed them, and then, with every mass set to 25 u, melted the middle of the stack at 5000 K, held it at 3200 K for 4.5 ps, cooled it to 1400 K in 9 ps and then to 100 K, and relaxed it. r²SCAN at 500 eV (PAW, Γ point, dipole correction) then relaxed it for up to 12 steps, towards 0.12 eV/Å. Atoms tagged 0 stayed where the potentials put them, and those tagged 2 moved as one body. The undoped stacks' and crystalline oxides' values were calculated beforehand in the DFT code, with the same PAW files. A threshold shift is the vacuum step of a blank, which is the same stack with a layer of HfO₂, less this stack's.", "check_against_measurements": "This method missed its check: for six elements, differences between mean shifts were 0.32 V off, where 0.25 was allowed and predicting no change gives 0.44. That supports a large change's direction, and not its size. The other quantities are unchecked. No measured shift was compared for Hg. No measured shift was compared for Mo.", "limits": "There is no silicon channel, gate metal or fixed charge, and the layer was put at the interface by hand. The potentials have no explicit long-range electrostatics. PET-MAD's energies favour large dipoles more than r²SCAN's do, so it probably exaggerates differences between layers. The slab's free faces can set its gap. The melt's height is fixed by an assumed volume for each oxide, which the added thickness mostly repeats.", "note": "This is one small glass. Its step scatters from glass to glass by 0.6 to 1.2 V, depending on the layer, so only the mean of many is a prediction. A state's shares are as the DFT code divides it among the atoms, and another division would give other shares.", "zero_of_the_shifts": "The blank only adds HfO₂ to HfO₂, which should shift nothing, yet its vacuum step lies 0.26 ± 0.05 V from that of the stack with no layer, for an unknown cause. So the zero of these shifts is unsure by about that much, and those from the blank were mostly more negative than the measured ones.", "threshold_shift_of_all_cells_V": {"mean": -0.669, "standard_error": 0.073, "cells": 98, "mean_from_the_stack_with_no_layer": -0.416}, "r2SCAN": {"vacuum_step_hafnia_less_silica_eV": -0.091, "slab_gap_eV": 2.149, "highest_filled_state_shares": {"Si": 0.0, "O": 0.96, "Hf": 0.04, "Mo": 0.0, "Hg": 0.0}, "lowest_empty_state_shares": {"Si": 0.02, "O": 0.4, "Hf": 0.01, "Mo": 0.28, "Hg": 0.29}, "threshold_shift_V": -1.157, "largest_force_left_eV_per_angstrom": 0.07, "dopants": {"Hg": {"effective_coordination_number": 2.78, "oxygen_bond_angstrom": 2.124, "share_of_its_oxygens_on_Si": 0.36, "share_of_its_oxygens_on_Hf": 0.27}, "Mo": {"effective_coordination_number": 4.0, "oxygen_bond_angstrom": 1.78, "share_of_its_oxygens_on_Si": 0.12, "share_of_its_oxygens_on_Hf": 0.53}}, "Si_O_Si_bridges": 45, "oxygens_on_one_Si": 6, "O_O_bonds": 0}, "structure_from_the_learned_potentials": {"cell_angstrom": [10.5, 10.5, 30.0], "elements": "Si O O O O O O Si O Si O O Si O Si Si O O O O O O O Si O Si Si Si O Si O O Si O Si O O O Si Si O O O O O O Si Si O O O O O O Si Si O O O O O Si Si O O O O Si O Si O Si Hf O O Hf O O Hf Hf Hf O O Hf O O Hf O O O O O O Hf Hf O O Hf O O O O O O O O Hf O O Hf O O Hf Hf O O Hf O O O O O O Hf O Hf O O O Hf O O O Hf Hf Hf Hf O O O O O Hf Hf O O O O O O O Mo O O Mo Hg O Hg O O Hg O Mo Mo O O O Hg", "tags": "111010101010111010011001010101100011111010010110000111001101001101000001211112221112221121212212111211121112221221221211222121111212212121212222111111111111111111111111", "positions_angstrom": [[6.566, 4.051, 13.012], [2.203, 0.109, 11.173], [1.845, 3.191, 12.151], [4.388, 4.452, 6.156], [1.031, 8.631, 12.457], [7.135, 4.186, 6.089], [0.612, 1.114, 14.558], [8.097, 5.47, 6.464], [5.911, 5.437, 12.498], [2.338, 1.19, 5.9], [6.472, 1.39, 9.87], [5.652, 2.505, 7.533], [5.223, 8.275, 9.615], [6.703, 8.946, 9.819], [8.929, 3.893, 11.401], [0.326, 8.301, 8.525], [8.341, 8.369, 11.617], [5.387, 7.601, 8.133], [7.51, 8.94, 7.067], [7.484, 0.397, 12.125], [3.413, 5.755, 12.548], [2.685, 3.723, 7.868], [7.8, 0.941, 7.657], [0.647, 3.151, 11.097], [9.202, 10.196, 5.511], [6.265, 1.283, 11.462], [0.176, 9.542, 5.843], [4.76, 6.559, 12.278], [9.549, 5.746, 5.763], [3.657, 0.311, 10.444], [7.42, 6.482, 10.039], [5.148, 8.707, 5.872], [6.307, 1.23, 8.305], [0.181, 9.492, 7.457], [0.97, 9.551, 11.132], [8.18, 4.248, 12.775], [9.311, 8.165, 9.181], [0.807, 8.651, 15.065], [7.374, 5.122, 9.18], [5.132, 10.328, 6.128], [6.147, 2.742, 12.106], [1.743, 5.409, 5.928], [5.978, 4.854, 8.37], [10.373, 4.657, 11.068], [0.517, 6.892, 7.735], [3.473, 1.632, 9.509], [10.472, 8.288, 13.683], [0.481, 6.482, 6.161], [0.49, 7.967, 5.375], [2.345, 2.781, 5.442], [3.814, 0.568, 5.582], [4.078, 9.43, 9.728], [1.256, 8.672, 9.783], [9.701, 2.44, 11.504], [2.765, 4.144, 6.298], [6.256, 7.944, 6.803], [7.85, 3.951, 10.186], [10.229, 7.03, 20.554], [8.501, 5.274, 8.04], [4.854, 7.201, 10.776], [6.557, 0.323, 5.465], [7.849, 10.387, 6.396], [8.732, 9.852, 12.135], [10.022, 10.292, 11.201], [1.267, 0.123, 5.271], [1.052, 2.649, 9.61], [5.297, 0.058, 7.754], [2.272, 2.344, 8.613], [1.971, 1.234, 7.484], [5.749, 4.013, 6.979], [7.004, 6.656, 6.184], [8.002, 7.985, 10.088], [9.963, 2.253, 24.294], [2.157, 0.284, 21.023], [0.483, 4.043, 16.233], [1.445, 5.683, 20.271], [8.312, 5.033, 16.595], [3.565, 4.002, 24.721], [2.122, 7.5, 23.199], [4.713, 5.75, 24.287], [5.18, 0.11, 17.911], [5.024, 7.869, 13.32], [7.543, 7.509, 21.104], [9.961, 5.752, 24.303], [5.963, 5.751, 22.702], [6.005, 0.5, 24.668], [2.723, 2.114, 20.103], [10.122, 10.267, 16.989], [8.813, 7.503, 24.729], [8.742, 7.702, 16.616], [8.816, 0.509, 24.729], [9.204, 9.442, 19.571], [8.814, 4.001, 24.724], [4.712, 9.248, 24.293], [0.316, 8.949, 20.626], [0.712, 9.246, 22.717], [4.082, 8.436, 18.193], [9.522, 4.178, 17.894], [8.276, 5.629, 18.824], [0.756, 4.004, 24.667], [5.974, 6.757, 16.307], [2.078, 3.912, 21.012], [5.269, 9.787, 19.958], [3.24, 9.249, 22.905], [7.497, 4.007, 21.069], [7.804, 0.667, 21.037], [3.272, 9.243, 19.868], [8.492, 2.253, 22.905], [0.756, 0.502, 24.667], [7.378, 7.502, 23.196], [0.578, 5.528, 18.357], [3.564, 7.5, 24.72], [9.963, 9.252, 24.304], [8.595, 5.808, 20.731], [8.491, 9.254, 22.918], [3.237, 5.751, 22.904], [7.195, 9.326, 20.207], [0.719, 2.251, 22.712], [5.625, 2.037, 17.815], [7.173, 10.405, 18.329], [0.711, 5.755, 22.716], [3.243, 2.249, 22.911], [6.006, 4.007, 24.668], [9.079, 2.469, 20.849], [3.565, 0.498, 24.724], [6.065, 3.361, 19.241], [9.998, 4.267, 20.314], [2.414, 0.172, 16.467], [4.534, 2.741, 20.25], [7.379, 0.503, 23.201], [2.135, 7.716, 21.046], [8.49, 5.754, 22.914], [6.004, 7.497, 24.663], [4.283, 6.458, 17.784], [7.376, 4.004, 23.196], [8.983, 0.77, 18.316], [4.711, 2.25, 24.3], [3.42, 0.562, 18.852], [5.965, 2.257, 22.717], [1.392, 9.013, 18.957], [0.755, 7.503, 24.677], [5.966, 9.246, 22.71], [2.127, 4.0, 23.195], [2.128, 0.499, 23.196], [4.771, 0.605, 11.618], [3.279, 10.153, 13.95], [6.221, 3.678, 14.533], [3.096, 5.343, 16.558], [9.177, 2.259, 16.863], [5.64, 5.086, 18.407], [3.366, 7.869, 15.584], [7.46, 6.687, 17.277], [3.096, 6.016, 19.256], [8.112, 2.69, 19.033], [0.909, 10.394, 15.737], [0.262, 7.616, 17.628], [9.296, 9.44, 13.623], [1.517, 6.003, 13.037], [2.175, 2.995, 18.284], [5.313, 9.848, 15.911], [2.665, 1.678, 13.302], [6.885, 7.763, 18.596], [4.331, 8.942, 14.693], [2.173, 3.8, 16.67], [10.317, 1.446, 19.685], [2.874, 2.784, 15.475], [10.206, 6.712, 13.65], [7.666, 2.815, 15.609]]}, "structure_after_r2SCAN": {"cell_angstrom": [10.5, 10.5, 30.0], "elements": "Si O O O O O O Si O Si O O Si O Si Si O O O O O O O Si O Si Si Si O Si O O Si O Si O O O Si Si O O O O O O Si Si O O O O O O Si Si O O O O O Si Si O O O O Si O Si O Si Hf O O Hf O O Hf Hf Hf O O Hf O O Hf O O O O O O Hf Hf O O Hf O O O O O O O O Hf O O Hf O O Hf Hf O O Hf O O O O O O Hf O Hf O O O Hf O O O Hf Hf Hf Hf O O O O O Hf Hf O O O O O O O Mo O O Mo Hg O Hg O O Hg O Mo Mo O O O Hg", "tags": "111010101010111010011001010101100011111010010110000111001101001101000001211112221112221121212212111211121112221221221211222121111212212121212222111111111111111111111111", "positions_angstrom": [[6.534, 4.083, 12.962], [2.202, 0.115, 11.161], [1.845, 3.159, 12.162], [4.388, 4.452, 6.156], [1.05, 8.684, 12.508], [7.135, 4.186, 6.089], [0.616, 1.155, 14.54], [8.097, 5.47, 6.464], [5.904, 5.448, 12.375], [2.338, 1.19, 5.9], [6.484, 1.399, 9.862], [5.652, 2.505, 7.533], [5.216, 8.295, 9.608], [6.698, 8.962, 9.807], [8.935, 3.897, 11.414], [0.326, 8.301, 8.525], [8.34, 8.366, 11.602], [5.387, 7.601, 8.133], [7.51, 8.94, 7.067], [7.477, 0.386, 12.114], [3.403, 5.79, 12.527], [2.685, 3.723, 7.868], [7.8, 0.941, 7.657], [0.65, 3.151, 11.112], [9.202, 10.196, 5.511], [6.27, 1.279, 11.453], [0.176, 9.542, 5.843], [4.758, 6.591, 12.276], [9.549, 5.746, 5.763], [3.652, 0.318, 10.436], [7.407, 6.5, 10.014], [5.148, 8.707, 5.872], [6.307, 1.23, 8.305], [0.181, 9.492, 7.457], [0.973, 9.555, 11.148], [8.159, 4.26, 12.774], [9.3, 8.171, 9.159], [0.776, 8.784, 15.14], [7.374, 5.127, 9.183], [5.132, 10.328, 6.128], [6.158, 2.738, 12.094], [1.743, 5.409, 5.928], [5.978, 4.854, 8.37], [10.378, 4.658, 11.095], [0.517, 6.892, 7.735], [3.478, 1.64, 9.5], [10.496, 8.364, 13.751], [0.481, 6.482, 6.161], [0.49, 7.967, 5.375], [2.345, 2.781, 5.442], [3.814, 0.568, 5.582], [4.065, 9.446, 9.695], [1.237, 8.655, 9.803], [9.697, 2.441, 11.503], [2.765, 4.144, 6.298], [6.256, 7.944, 6.803], [7.861, 3.968, 10.191], [10.019, 7.332, 20.486], [8.501, 5.274, 8.04], [4.832, 7.249, 10.78], [6.557, 0.323, 5.465], [7.849, 10.387, 6.396], [8.731, 9.847, 12.129], [10.019, 10.284, 11.195], [1.267, 0.123, 5.271], [1.056, 2.656, 9.615], [5.297, 0.058, 7.754], [2.272, 2.344, 8.613], [1.971, 1.234, 7.484], [5.749, 4.013, 6.979], [7.004, 6.656, 6.184], [7.997, 7.997, 10.074], [9.694, 2.537, 24.266], [1.888, 0.522, 20.993], [0.309, 4.248, 16.231], [1.229, 5.977, 20.242], [8.128, 5.269, 16.562], [3.296, 4.285, 24.693], [1.853, 7.784, 23.171], [4.444, 6.034, 24.259], [5.003, 0.339, 17.893], [5.038, 7.851, 13.35], [7.32, 7.781, 21.073], [9.692, 6.036, 24.275], [5.694, 6.035, 22.674], [5.736, 0.784, 24.641], [2.526, 2.388, 20.111], [10.107, 10.595, 17.033], [8.544, 7.787, 24.702], [8.602, 7.924, 16.579], [8.547, 0.793, 24.701], [9.029, 9.71, 19.528], [8.545, 4.284, 24.697], [4.443, 9.531, 24.265], [0.162, 9.281, 20.59], [0.443, 9.529, 22.69], [3.927, 8.744, 18.147], [9.32, 4.423, 17.891], [8.042, 5.862, 18.8], [0.487, 4.287, 24.64], [5.814, 7.037, 16.249], [1.869, 4.203, 20.972], [5.106, 10.041, 19.917], [2.971, 9.533, 22.877], [7.257, 4.285, 21.028], [7.597, 0.938, 21.003], [3.102, 9.499, 19.842], [8.223, 2.537, 22.878], [0.487, 0.786, 24.64], [7.109, 7.786, 23.168], [0.356, 5.753, 18.351], [3.296, 7.784, 24.692], [9.694, 9.535, 24.277], [8.395, 6.102, 20.708], [8.222, 9.538, 22.89], [2.968, 6.034, 22.876], [7.03, 9.592, 20.169], [0.45, 2.535, 22.684], [5.421, 2.289, 17.794], [6.998, 10.668, 18.283], [0.442, 6.039, 22.688], [2.974, 2.533, 22.883], [5.737, 4.291, 24.64], [8.85, 2.753, 20.844], [3.296, 0.782, 24.696], [5.859, 3.65, 19.193], [9.774, 4.545, 20.337], [2.465, 0.304, 16.448], [4.33, 3.047, 20.209], [7.11, 0.787, 23.173], [1.903, 8.003, 21.034], [8.221, 6.037, 22.887], [5.736, 7.781, 24.636], [4.057, 6.747, 17.703], [7.107, 4.287, 23.168], [8.813, 1.035, 18.303], [4.442, 2.534, 24.272], [3.259, 0.823, 18.894], [5.696, 2.541, 22.689], [1.23, 9.274, 18.901], [0.486, 7.786, 24.649], [5.697, 9.53, 22.683], [1.858, 4.284, 23.167], [1.859, 0.783, 23.169], [4.78, 0.604, 11.592], [3.376, 10.176, 13.915], [6.089, 3.785, 14.468], [2.917, 5.526, 16.519], [9.024, 2.495, 16.846], [5.395, 5.363, 18.338], [3.329, 7.974, 15.64], [7.293, 6.933, 17.238], [2.849, 6.388, 19.176], [7.92, 2.952, 18.994], [0.91, 10.53, 15.807], [0.027, 7.872, 17.689], [9.279, 9.459, 13.619], [1.549, 6.062, 13.135], [1.987, 3.217, 18.281], [5.313, 9.947, 15.886], [2.672, 1.684, 13.358], [6.748, 8.031, 18.543], [4.372, 8.967, 14.727], [1.995, 3.991, 16.649], [10.102, 1.72, 19.696], [2.683, 2.962, 15.451], [10.254, 6.781, 13.753], [7.504, 3.013, 15.628]]}, "run_times": ["melt and quench of 2 cells with the learned potential PET-MAD, 64 runs (168 atoms): 3,523 to 6,731 s each on 4 vCPUs (AMD EPYC, Intel Xeon).", "r²SCAN relaxation, 121 runs (168 atoms): 166 to 1,417 s each on 16 vCPUs (AMD EPYC, Intel Xeon).", "HSE06 single point, 3 runs (168 atoms): 482 to 1,076 s each on 16 vCPUs (AMD EPYC, Intel Xeon)."]}